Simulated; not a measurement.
{"formula": "(NH4)2PO3F·H2O", "space_group": "P2_1/c", "property": "refractive index and optical absorption", "method": {"name": "r²SCAN+rVV10 by independent particles, moved to HSE06's gap, without excitons, local fields, phonons or spin–orbit coupling", "program": "dft", "known_error": "In our tests on three crystals of molecules or rare-gas atoms the refractive index was 6 to 9% too high, partly because their relaxed cells are denser than the measured ones."}, "notes": ["The onsets rest on HSE06's gap, which is too narrow in such crystals, and leave out excitons, which lower a real edge and so take back much of that error, or reverse it. In our two tests, that gap lay 0.3 and 0.4 eV above the measured edge of absorption.", "The remaining notes are on the crystal's structure and ground state.", "In a crystal of molecules, the gap in r²SCAN+rVV10 was typically 35 to 45% narrower than by G₀W₀ in our tests."], "values": {"refractive_index_at_long_wavelengths": 1.46, "electronic_permittivity": 2.14, "refractive_index_at_589_nm": 1.47, "birefringence_at_long_wavelengths": 0.009, "birefringence_at_589_nm": 0.009, "abbe_number": 84, "onset_of_direct_absorption_at_1_per_μm_eV": 7.56, "onset_above_band_gap_eV": 0.73, "onset_of_direct_absorption_at_10_per_μm_eV": 8.73, "direct_absorption_at_589_nm_per_μm": 0, "efficiency_of_an_ideal_solar_cell_0.5_μm_thick_by_direct_absorption_percent": 0.0}, "structure": {"cell": {"a": 6.194, "b": 8.168, "c": 12.648, "beta": 99.34}, "sites": [["N", "4e", 0.1796, 0.1824, 0.3551], ["N", "4e", 0.2139, 0.6796, 0.402], ["H", "4e", 0.0412, 0.1119, 0.3305], ["H", "4e", 0.0557, 0.7155, 0.4072], ["H", "4e", 0.1734, 0.2115, 0.8101], ["H", "4e", 0.1931, 0.2092, 0.4362], ["H", "4e", 0.2128, 0.5893, 0.345], ["H", "4e", 0.2877, 0.6378, 0.4767], ["H", "4e", 0.3351, 0.068, 0.0941], ["H", "4e", 0.3099, 0.1089, 0.3433], ["H", "4e", 0.3013, 0.7221, 0.8787], ["H", "4e", 0.399, 0.5693, 0.6777], ["P", "4e", 0.2984, 0.0803, 0.6379], ["O", "4e", 0.1569, 0.0362, 0.7209], ["O", "4e", 0.2234, 0.2342, 0.5755], ["O", "4e", 0.3839, 0.5461, 0.6011], ["O", "4e", 0.4582, 0.5731, 0.8217], ["F", "4e", 0.2537, 0.5626, 0.0509]], "relaxed_in": "r²SCAN+rVV10", "starting_structure": "a calculated one from the Materials Project"}, "ground_state": {"method": "r²SCAN+rVV10", "program": "dft", "energy_above_hull_meV_per_atom": 11, "magnetic_order": "none"}, "notes_on_the_results": {"notes": ["Every transition is moved up by 1.30 eV, which makes the least direct gap 6.86 eV, as in HSE06. The band gap in HSE06 is 6.83 eV, and without phonons nothing is absorbed between the two.", "The transition across r²SCAN+rVV10's least direct gap, at Γ, is forbidden or nearly so: its Kane energy 2|p|²/m is under 0.01 eV. The first transition at that point whose mean Kane energy is 1 eV or more lies 1.53 eV higher.", "Direct absorption that is under 1 per μm, but can still matter in a thick piece, begins at the least direct gap of 6.86 eV.", "Some polarisation reaches 1 per μm at 7.37 eV, and at 7.85 eV all of them do, a spread of 0.48 eV. The first polarisation lies nearly perpendicular to the bc plane and the last along b, 90° apart.", "Up to 14 eV, the mean ε₂, smoothed by 0.1 eV, has a peak of 1.9 at 11.5 eV."]}, "run_times": {"this_property": ["HSE06 single point with band energies (72 atoms, 12 k-points, bands at 6 k-points): 46 s on 16 vCPUs (Intel Xeon).", "r²SCAN+rVV10 single point with independent-particle optics (72 atoms, 30 k-points, 283 bands, k·p interpolation between the k-points): 89 s on 16 vCPUs (Intel Xeon).", "r²SCAN+rVV10 single point with independent-particle optics (72 atoms, 30 k-points, 1 k-point for the optics, 119 empty bands): 61 s on 16 vCPUs (Intel Xeon).", "Together these used 52 vCPU-minutes."]}}